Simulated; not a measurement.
{"series": "V in conducting nitrides, on a metal's site", "what_changes": "the host", "about": "These values are gathered from the members' own records, and the series may have further members that aren't given here. A pair of members is compared in the methods that have both. The methods disagree on it if two put it in opposite orders, each by more than any stated margin, and it's otherwise too close to tell if one is within that margin. Signs are counted likewise. A percentage is null where the mean size is within the margin. Agreement between methods doesn't show that they're right.", "quantities": [{"quantity": "the solution energy from the guest's element, with the replaced atom going to its own pure element, in eV", "methods_and_checks": ["Calculated in the DFT code at 0 K, at r²SCAN's structures, which began from a learned potential's search. The other methods are single points. These solution energies haven't been checked against measurements."], "members": [{"member": "TiN (Ti site)", "r²SCAN": 1.31, "PBEsol": 1.49, "RPBE": 1.4, "optB86b-vdW": 1.49}, {"member": "Ti₂AlN (Al site)", "r²SCAN": 1.19, "PBEsol": 1.52, "RPBE": 1.34, "optB86b-vdW": 1.48}, {"member": "Ti₂AlN (Ti site)", "r²SCAN": 0.84, "PBEsol": 0.81, "RPBE": 0.77, "optB86b-vdW": 0.82}, {"member": "Ti₂N (Ti site)", "r²SCAN": 0.69, "PBEsol": 0.64, "RPBE": 0.62, "optB86b-vdW": 0.65}, {"member": "ordered TiAlN₂ (Al site)", "r²SCAN": -0.55, "PBEsol": -0.58, "RPBE": -0.5, "optB86b-vdW": -0.5}, {"member": "ordered TiAlN₂ (Ti site)", "r²SCAN": 0.94, "PBEsol": 1.3, "RPBE": 1.16, "optB86b-vdW": 1.29}, {"member": "ordered Ti₂CN (Ti site)", "r²SCAN": 1.33, "PBEsol": 1.25, "RPBE": 1.21, "optB86b-vdW": 1.27}, {"member": "ZrN (Zr site)", "r²SCAN": 1.55, "PBEsol": 2.23, "RPBE": 1.88, "optB86b-vdW": 2.13}, {"member": "Nb₂N (Nb site)", "r²SCAN": 0.33, "PBEsol": 0.31, "RPBE": 0.28, "optB86b-vdW": 0.31}, {"member": "Nb₄N₃ (Nb site)", "r²SCAN": 0.13, "PBEsol": 0.31, "RPBE": 0.24, "optB86b-vdW": 0.28}, {"member": "orthorhombic MoN (Mo site)", "note": "Its own record lists a doubt.", "r²SCAN": -1.35, "PBEsol": -1.25, "RPBE": -1.25, "optB86b-vdW": -1.26}, {"member": "tetragonal Mo₂N (Mo site)", "note": "Its own record lists a doubt.", "r²SCAN": -1.18, "PBEsol": -1.05, "RPBE": -1.07, "optB86b-vdW": -1.06}, {"member": "HfN (Hf site)", "r²SCAN": 1.02, "PBEsol": 1.78, "RPBE": 1.38, "optB86b-vdW": 1.65}, {"member": "Ta₂N (Ta site)", "r²SCAN": 0.19, "PBEsol": 0.22, "RPBE": 0.17, "optB86b-vdW": 0.21}, {"member": "Ta₄N₅ (Ta site)", "r²SCAN": -0.09, "PBEsol": 0.41, "RPBE": 0.2, "optB86b-vdW": 0.32}, {"member": "Ta₅N₆ (Ta site)", "note": "Its own record lists a doubt.", "r²SCAN": -0.98, "PBEsol": -0.05, "RPBE": -0.43, "optB86b-vdW": -0.22}, {"member": "ordered Ta₄N₃ (Ta site)", "note": "Its own record lists a doubt.", "r²SCAN": -0.24, "PBEsol": 0.01, "RPBE": -0.1, "optB86b-vdW": -0.04}, {"member": "ordered TiTaN₂ (Ta site)", "r²SCAN": -0.65, "PBEsol": 0.21, "RPBE": -0.12, "optB86b-vdW": 0.03}, {"member": "ordered TiTaN₂ (Ti site)", "r²SCAN": 1.2, "PBEsol": 1.76, "RPBE": 1.5, "optB86b-vdW": 1.69}, {"member": "ε-TaN (Ta site)", "note": "Its own record lists a doubt.", "r²SCAN": 0.43, "PBEsol": 0.41, "RPBE": 0.34, "optB86b-vdW": 0.41}, {"member": "θ-TaN (Ta site)", "r²SCAN": 0.23, "PBEsol": 0.24, "RPBE": 0.19, "optB86b-vdW": 0.23}, {"member": "NbO-type WN (W site)", "r²SCAN": -0.71, "PBEsol": -0.61, "RPBE": -0.63, "optB86b-vdW": -0.63}, {"member": "tetragonal W₂N (W site)", "note": "Its own record lists a doubt.", "r²SCAN": -1.57, "PBEsol": -1.47, "RPBE": -1.48, "optB86b-vdW": -1.46}], "agreement": {"margin": 0.05, "all methods": {"on_each_member's_sign": {"agree": 19, "disagree": 2, "too_close_to_tell": 2}, "on_each_pair's_order": {"agree": 226, "disagree": 16, "too_close_to_tell": 11}}, "PBEsol against r²SCAN": {"on_each_member's_sign": {"agree": 19, "disagree": 2, "too_close_to_tell": 2}, "on_each_pair's_order": {"agree": 226, "disagree": 16, "too_close_to_tell": 11}, "mean_difference": 0.253, "mean_absolute_difference_as_percent_of_the_mean_size": 33.6, "mean_absolute_difference_in_changes_between_members_as_percent_of_their_mean_size": 31.5}, "RPBE against r²SCAN": {"on_each_member's_sign": {"agree": 22, "disagree": 1}, "on_each_pair's_order": {"agree": 233, "disagree": 8, "too_close_to_tell": 12}, "mean_difference": 0.132, "mean_absolute_difference_as_percent_of_the_mean_size": 21.2, "mean_absolute_difference_in_changes_between_members_as_percent_of_their_mean_size": 19.3}, "optB86b-vdW against r²SCAN": {"on_each_member's_sign": {"agree": 20, "disagree": 1, "too_close_to_tell": 2}, "on_each_pair's_order": {"agree": 230, "disagree": 13, "too_close_to_tell": 10}, "mean_difference": 0.219, "mean_absolute_difference_as_percent_of_the_mean_size": 28.6, "mean_absolute_difference_in_changes_between_members_as_percent_of_their_mean_size": 25.9}}}, {"quantity": "the migration barrier of the guest and a vacancy as a pair, along the easiest direction, in eV"}, {"quantity": "the activation energy at a fixed concentration of vacancies, in eV"}, {"quantity": "the binding energy of the lowest pair of the guest and a vacancy, positive where they attract, in eV"}]}